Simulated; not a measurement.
{"formula": "In2SnTe", "space_group": "I-42d", "property": "Raman spectrum", "method": {"name": "harmonic modes at Γ, from force constants by displacements in r²SCAN+rVV10, and Born charges and Raman tensors by perturbation theory in r²SCAN, with Placzek's formula for a powder's areas at 532 nm and 300 K, off resonance", "program": "The DFT code, with our own scripts for the modes, their symmetries and their areas", "known_error": "In our tests on 40 insulators, half of 110 measured Raman lines were met within 1.4%, and nine in ten within 7%."}, "notes": ["Strongest means of largest area. Widths aren't calculated, and a narrow line may stand taller.", "Only a few kinds of bond are examined in naming a mode's motion, so it may also stretch others.", "Polar modes are given at their transverse frequencies, with only the Raman area that is scattered within about 15 cm⁻¹ of those. Their longitudinal and oblique waves scatter at other frequencies, and are left out of the lines, the total and the shares.", "The values leave out spin–orbit coupling.", "The remaining notes are on the crystal's structure and ground state.", "With spin–orbit coupling a gap in r²SCAN+rVV10 is usually too narrow, so it needn't be nearer the real one than the gap without."], "caution": "Some of these results are doubtful; see the notes after them.", "values": {"lines_allowed_by_symmetry": 13, "strongest_line_cm-1": null, "strongest_line_percent_of_area": null, "strongest_line_efficiency_1e-9_per_cm_per_sr": null, "total_efficiency_1e-9_per_cm_per_sr": null, "lines": [{"frequency_cm-1": 33, "symmetry": "E", "area_percent_of_strongest": null, "kinetic_energy_and_motion": "In 59%, Te 21%, Sn 21%"}, {"frequency_cm-1": 46, "symmetry": "E", "area_percent_of_strongest": null, "kinetic_energy_and_motion": "In 61%, Sn 27%"}, {"frequency_cm-1": 54, "symmetry": "B2", "area_percent_of_strongest": null, "kinetic_energy_and_motion": "In 55%, Sn 25%, Te 19%"}, {"frequency_cm-1": 55, "symmetry": "B1", "area_percent_of_strongest": null, "kinetic_energy_and_motion": "In 58%, Sn 24%, Te 18%"}, {"frequency_cm-1": 112, "symmetry": "E", "area_percent_of_strongest": null, "kinetic_energy_and_motion": "Te 70%, Sn 25%; stretches In–Te"}, {"frequency_cm-1": 113, "symmetry": "B1", "area_percent_of_strongest": null, "kinetic_energy_and_motion": "Te 81%; stretches In–Te"}, {"frequency_cm-1": 124, "symmetry": "A1", "area_percent_of_strongest": null, "kinetic_energy_and_motion": "In 100%"}, {"frequency_cm-1": 124, "symmetry": "B2", "area_percent_of_strongest": null, "kinetic_energy_and_motion": "Te 54%, In 46%; stretches In–Te"}, {"frequency_cm-1": 132, "symmetry": "E", "area_percent_of_strongest": null, "kinetic_energy_and_motion": "Te 64%, In 35%; stretches In–Te"}, {"frequency_cm-1": 165, "symmetry": "E", "area_percent_of_strongest": null, "kinetic_energy_and_motion": "Sn 52%, In 42%"}, {"frequency_cm-1": 170, "symmetry": "B1", "area_percent_of_strongest": null, "kinetic_energy_and_motion": "Sn 65%, In 34%"}, {"frequency_cm-1": 193, "symmetry": "E", "area_percent_of_strongest": null, "kinetic_energy_and_motion": "Sn 50%, In 49%"}, {"frequency_cm-1": 199, "symmetry": "B2", "area_percent_of_strongest": null, "kinetic_energy_and_motion": "In 51%, Sn 49%"}], "optical_modes_by_where_symmetry_allows_them": {"Raman": "A1 + 3B1", "Raman and infrared": "3B2 + 6E", "neither Raman nor infrared": "2A2"}, "mean_electronic_permittivity": null}, "structure": {"cell": {"a": 6.566, "c": 13.315}, "sites": [["In", "8d", 0.2298, 0.25, 0.125], ["Sn", "4a", 0, 0, 0], ["Te", "4b", 0, 0, 0.5]], "relaxed_in": "r²SCAN+rVV10", "starting_structure": "a calculated one from the Alexandria database"}, "ground_state": {"method": "r²SCAN+rVV10", "program": "dft", "energy_above_hull_meV_per_atom": 21, "magnetic_order": "none"}, "notes_on_the_results": {"notes": ["In r²SCAN+rVV10 the crystal has almost no gap, so any laser would be in resonance.", "In r²SCAN+rVV10 the least direct gap is only 0.12 eV, under our limit of 0.3 eV, below which the response to a field may not be converged.", "In r²SCAN+rVV10 the least direct gap is only 0.12 eV, under our limit of 0.7 eV, below which a response of third order depends strongly on the gap, and may not be converged. So the lines' areas, the permittivity and any longitudinal frequency are unsettled, and nothing that rests on them counts as a value.", "Its lines under 50 cm⁻¹ aren't counted among the strongest, in the shares or in the efficiencies. They lie close to the laser's own line, and their areas go nearly as the inverse square of an unsure frequency. As calculated, and in percent of the strongest line above 50 cm⁻¹, those areas are 18 at 33 and 40 at 46 cm⁻¹.", "By the unsettled areas, the line of largest area above 50 cm⁻¹, at 124 cm⁻¹ and of symmetry A1, has an efficiency of 197263 × 10⁻⁹ per cm and steradian, and 32% of the area of all the transverse lines above 50 cm⁻¹. Together, they have 606980 × 10⁻⁹ per cm and steradian.", "The line at 193 cm⁻¹ is 78% as strong as the strongest, so the calculation's error could make them change places.", "In the vibration at 124 cm⁻¹, with the largest move of an atom taken as 0.1 Å, the first-order changes of length include +0.05 Å for In–Sn (2.78 Å long) and −0.06 Å for In–Te (2.93 Å long).", "With a least direct gap of only 0.12 eV in r²SCAN+rVV10, the Raman strengths are rough, and in our test a gap of 1.2 eV gave ZnO the wrong strongest line. They grow fast as a gap narrows, so any error in the gap shows in them, and a laser of 2.33 eV that is near the real gap, or above it, gives other strengths, by resonance.", "A separate calculation of its harmonic spectrum, by frozen waves, found no imaginary mode at its own wavevectors.", "The remaining notes are on the crystal's structure and ground state.", "In r²SCAN+rVV10, a gap as narrow as this crystal's is often half the real one, or less."]}, "run_times": {"this_property": ["r²SCAN+rVV10 finite-difference Γ-point phonons with their ground state, 2 runs (8 atoms): 55 s (147 k-points) and 3.2 min (600 k-points) on 16 vCPUs (AMD EPYC).", "r²SCAN DFPT permittivity and Born charges with their ground state (8 atoms, 147 k-points, 8×8×8 k-mesh for the density and further k-points of its own for the field's response): 74 s on 16 vCPUs (AMD EPYC).", "r²SCAN DFPT Raman tensors and χ⁽²⁾ with their ground state (8 atoms, 4×4×4 k-mesh, 7×7×7 k-mesh for the density and further k-points of its own for the field's response): 21 min on 16 vCPUs (AMD EPYC).", "Together these used 7.0 vCPU-hours."]}}